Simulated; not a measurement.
{"formula": "Cs3PdS2", "space_group": "R-3c", "property": "refractive index and optical absorption", "method": {"name": "r²SCAN+rVV10 by independent particles, moved to HSE06's gap, without excitons, local fields, phonons or spin–orbit coupling", "program": "dft", "known_error": "Our tests don't cover a spectrum that fails its checks."}, "notes": ["Coordinates of k are in the reciprocal axes of the conventional cell.", "The remaining notes are on the crystal's structure and ground state.", "r²SCAN+rVV10 can choose the wrong magnetic order, or give one to a crystal that really has none."], "caution": "Some of these results are doubtful; see the notes after them.", "values": {"refractive_index_at_589_nm": null, "onset_of_direct_absorption_at_1_per_μm_eV": null}, "structure": {"cell": {"a": 9.392, "c": 18.284}, "sites": [["Cs", "18e", 0.2834, 0, 0.25], ["Pd", "6b", 0, 0, 0], ["S", "12c", 0, 0, 0.1237]], "relaxed_in": "r²SCAN+rVV10", "starting_structure": "a calculated one from the Alexandria database"}, "ground_state": {"method": "r²SCAN+rVV10", "program": "dft", "energy_above_hull_meV_per_atom": 135, "magnetic_order": "ferromagnetic", "kind_of_order_is_decided_in_this_method": false}, "notes_on_the_results": {"notes": ["The unshifted direct gap is under 0.15 eV. The dipoles grow as one over that gap, and a shift doesn't shrink them, so the absorption near the edge can be far too high. So none of the figures in these notes is given as a value.", "Optical spectrum by independent particles, in the DFT code with r²SCAN+rVV10, without excitons, local fields, phonons or spin–orbit coupling. Every transition is moved up by 1.07 eV, which makes the least direct gap 1.21 eV, as in HSE06. The band gap in HSE06 is 1.18 eV, and without phonons nothing is absorbed between the two.", "The transition across r²SCAN+rVV10's least direct gap, at a point near k = (0, 0.6, 0.34), is forbidden or nearly so: its Kane energy 2|p|²/m is under 0.01 eV. The first one at that point whose mean Kane energy is 1 eV or more lies 1.42 eV higher. But absorption is strong just above that gap, from transitions at other k-points, so this one doesn't describe the edge, which is given no Kane energy.", "Averaged over polarisations, absorption reaches 1 per μm (10⁴ cm⁻¹) at 1.22 eV, which is 0.04 eV above the band gap of 1.18 eV, and 10 per μm at 1.27 eV. At 589 nm (2.10 eV) it is 2.2 per μm.", "The polarisations' onsets lie close together: their spread, from where one reaches 1 per μm to where all do, is 0.03 eV.", "Up to 8 eV, the mean ε₂, smoothed by 0.1 eV, has 5 peaks, of which the lowest in energy and the most prominent are 8.8 at 1.3 eV, 6.0 at 2.7 eV, 4.0 at 5.0 eV and 4.4 at 6.7 eV.", "With the ions held, the mean permittivity is 5.23 in the static limit, for a long-wave index of 2.29 and a birefringence of 0.295. At 589 nm the mean refractive index is 2.26 (1.83 across c and 2.94 along c), with a birefringence of 1.146. That photon's energy lies above the direct gap, so the index there is the real part of a complex one, and can change fast with the wavelength. The mean index rises by 0.9292 from 656 to 486 nm, for an Abbe number of 1.4, which doesn't count, since the crystal absorbs at or near those wavelengths.", "Sunlight (AM1.5G) offers 41.0 mA/cm² above the band gap of 1.18 eV, of which a film 500 nm thick on a mirror, with no reflection at its front, absorbs 20.8. With only the radiative loss of a perfect absorber with that gap, the film's efficiency would be 16.6%.", "The shift exceeds the gap that it corrects, so the strength of the absorption near the edge is uncertain. In a magnet one shift for all transitions is crude, and those within an ion's own shell, which colour many such crystals, are missing. Its magnetic order, with its orbitals, has less symmetry than the given structure, and so adds to any difference between polarisations. Domains, or warmth, would average that part out.", "The order of its spins splits polarisations that the given structure makes alike, so the spread of the onsets is unsure, and the birefringence may owe something to that order.", "HSE06 can hold up moments and open a false gap in a compound of a 4d or 5d metal that is really a metal, as many ruthenates and molybdates are.", "The remaining notes are on the crystal's structure and ground state.", "A distortion to a lower symmetry strains the crystal by up to 1.0% and shifts atoms by up to 0.04 Å, which is averaged out in the structure that is given.", "Calculated moments can open a gap as narrow as this crystal's in one that is really a metal, as r²SCAN's do in TaSe₂, though a real gap may also be wider."]}, "run_times": {"this_property": ["HSE06 single point with band energies (12 atoms, 18 k-points, bands at 7 k-points, spin-polarised): 95 s on 16 vCPUs (Intel Xeon).", "r²SCAN+rVV10 single point with independent-particle optics (12 atoms, 80 k-points, 146 bands, k·p interpolation between the k-points, spin-polarised): 62 s on 16 vCPUs (Intel Xeon).", "r²SCAN+rVV10 single point with independent-particle optics (12 atoms, 80 k-points, 1 k-point for the optics, 27 empty bands, spin-polarised): 1.9 min on 16 vCPUs (Intel Xeon).", "Together these used 72 vCPU-minutes."]}}